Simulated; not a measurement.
{"material": "amorphous SiO₂/largely crystalline HfO₂ with an oxide layer of 75% Tc and 25% Be", "family": "dipole layers between amorphous silica and largely crystalline hafnia", "design": {"dopant": "Be", "codopant": "Tc", "share": 75}, "added_cations_1e14_per_cm2": {"Be": 1.81, "Tc": 5.44}, "method": "Learned potentials made this structure. NEP89 quenched the two films, and PET-MAD relaxed them, and then, with every mass set to 25 u, melted the middle of the stack at 5000 K, held it at 3200 K for 4.5 ps, cooled it to 1400 K in 9 ps and then to 100 K, and relaxed it. r²SCAN at 500 eV (PAW, Γ point, dipole correction) then relaxed it for up to 12 steps, towards 0.12 eV/Å. Atoms tagged 0 stayed where the potentials put them, and those tagged 2 moved as one body. The undoped stacks' and crystalline oxides' values were calculated beforehand in the DFT code, with the same PAW files. A threshold shift is the vacuum step of a blank, which is the same stack with a layer of HfO₂, less this stack's. In trials with Tc alone, no chain of bonds joined the silica to the hafnia in 8 of 11 cells. The shift of such a cell is that of two separate faces with the oxide between them, and not of a bonded gate stack.", "check_against_measurements": "This method missed its check: for six elements, differences between mean shifts were 0.32 V off, where 0.25 was allowed and predicting no change gives 0.44. That supports a large change's direction, and not its size. The other quantities are unchecked. No measured shift was compared for Be. No measured shift was compared for Tc.", "limits": "There is no silicon channel, gate metal or fixed charge, and the layer was put at the interface by hand. The potentials have no explicit long-range electrostatics. PET-MAD's energies favour large dipoles more than r²SCAN's do, so it probably exaggerates differences between layers. The slab's free faces can set its gap. The melt's height is fixed by an assumed volume for each oxide, which the added thickness mostly repeats.", "note": "This is one small glass. Its step scatters from glass to glass by 0.6 to 1.2 V, depending on the layer, so only the mean of many is a prediction. A state's shares are as the DFT code divides it among the atoms, and another division would give other shares.", "zero_of_the_shifts": "The blank only adds HfO₂ to HfO₂, which should shift nothing, yet its vacuum step lies 0.26 ± 0.05 V from that of the stack with no layer, for an unknown cause. So the zero of these shifts is unsure by about that much, and those from the blank were mostly more negative than the measured ones.", "left_out_of_the_mean_because": "the gap was under 0.2 eV", "r2SCAN": {"vacuum_step_hafnia_less_silica_eV": -3.765, "slab_gap_eV": 0.015, "highest_filled_state_shares": {"O": 0.96, "Si": 0.04, "Hf": 0.0, "Tc": 0.0, "Be": 0.0}, "lowest_empty_state_shares": {"O": 0.44, "Si": 0.0, "Hf": 0.03, "Tc": 0.52, "Be": 0.01}, "threshold_shift_V": 1.911, "largest_force_left_eV_per_angstrom": 0.451, "dopants": {"Be": {"effective_coordination_number": 3.27, "oxygen_bond_angstrom": 1.584, "share_of_its_oxygens_on_Si": 0.14, "share_of_its_oxygens_on_Hf": 0.29}, "Tc": {"effective_coordination_number": 3.94, "oxygen_bond_angstrom": 1.724, "share_of_its_oxygens_on_Si": 0.0, "share_of_its_oxygens_on_Hf": 0.4}}, "Si_O_Si_bridges": 48, "oxygens_on_one_Si": 1, "O_O_bonds": 0}, "structure_from_the_learned_potentials": {"cell_angstrom": [10.5, 10.5, 31.0], "elements": "O O O O O O O O O O Si O O Si O Si O Si Si Si O O Si O Si Si O O O O O O O O O Si Si Si Si O O O O Si Si Si Si O O O O O O Si O Si Si Si O Si Si O O O Si O O O O O O O Hf O O Hf O O O Hf Hf O Hf O Hf Hf Hf Hf O Hf O O Hf O O O Hf Hf Hf O O O O O O O O O O O O Hf Hf O Hf Hf O O O Hf O O Hf O O O O O Hf O O O O O O Hf O O Hf O O O O Hf O Tc O Tc O O O O Tc O O Tc O O O O O O O Be O Tc O O O Tc O O O O Be", "tags": "0000001010011001100101110011100000010111111100110101001010111010101111111112112222111122112121221122222111122212112212111111212121221221221122221111111111111111111111111111111", "positions_angstrom": [[5.554, 1.892, 6.13], [6.562, 4.452, 5.621], [10.26, 9.547, 7.567], [0.335, 1.472, 8.686], [4.855, 10.169, 7.494], [3.696, 0.195, 5.153], [7.311, 4.239, 12.0], [0.95, 10.071, 5.24], [1.922, 9.43, 12.387], [6.982, 8.707, 7.595], [5.445, 3.518, 6.424], [5.55, 5.352, 17.787], [4.952, 1.201, 11.042], [2.313, 3.588, 6.057], [0.058, 5.784, 7.832], [3.407, 7.187, 9.421], [2.111, 5.106, 12.293], [0.138, 5.9, 6.218], [1.889, 1.726, 8.289], [3.34, 8.678, 12.223], [4.656, 7.613, 8.399], [1.907, 7.328, 8.773], [0.547, 5.181, 11.698], [8.105, 3.884, 9.587], [2.177, 0.62, 5.614], [10.296, 10.442, 8.895], [8.376, 1.868, 11.297], [2.243, 1.308, 11.674], [10.241, 0.552, 12.04], [8.821, 9.131, 5.536], [3.919, 3.954, 5.966], [5.776, 3.847, 8.014], [0.394, 7.495, 5.868], [2.238, 0.575, 7.222], [6.264, 9.827, 5.354], [5.694, 10.284, 11.288], [7.304, 8.705, 5.982], [3.518, 1.911, 10.883], [0.513, 6.53, 9.166], [10.243, 6.506, 12.236], [8.896, 10.459, 9.677], [6.209, 5.61, 9.937], [3.431, 8.13, 10.716], [3.582, 5.006, 11.486], [7.601, 5.665, 6.064], [6.919, 4.729, 8.818], [8.738, 0.165, 11.35], [4.709, 9.552, 12.369], [7.612, 5.646, 7.686], [3.534, 5.683, 10.002], [9.173, 5.46, 5.617], [9.106, 8.973, 11.776], [2.057, 3.175, 7.605], [10.387, 9.056, 6.024], [0.979, 9.973, 9.978], [5.102, 0.3, 6.01], [6.533, 5.589, 11.534], [5.566, 8.991, 8.36], [0.882, 5.312, 10.129], [1.174, 0.068, 11.509], [8.486, 3.436, 11.155], [7.103, 7.134, 5.527], [4.997, 5.599, 12.18], [1.957, 2.213, 5.191], [9.146, 7.436, 11.408], [1.336, 4.87, 5.707], [5.782, 9.486, 9.866], [7.622, 6.811, 11.7], [3.8, 3.428, 11.3], [9.75, 7.317, 9.845], [3.077, 1.723, 9.349], [7.166, 10.395, 11.878], [4.98, 8.169, 20.413], [6.405, 6.71, 20.049], [8.508, 6.935, 22.217], [1.366, 7.221, 24.314], [1.496, 1.699, 22.091], [1.539, 4.487, 21.755], [8.365, 5.856, 25.79], [10.116, 4.556, 25.419], [4.868, 1.972, 24.317], [4.868, 5.853, 25.786], [10.144, 5.175, 21.84], [6.494, 1.685, 20.298], [8.065, 9.964, 18.615], [10.055, 8.205, 21.427], [6.614, 9.805, 25.416], [6.618, 4.56, 25.417], [0.07, 4.023, 15.982], [4.908, 2.992, 20.613], [6.614, 8.333, 24.024], [3.337, 9.597, 19.898], [1.365, 1.971, 24.318], [1.061, 6.966, 22.179], [1.364, 8.661, 25.839], [8.364, 0.603, 25.794], [6.805, 0.179, 21.695], [10.075, 0.817, 21.67], [10.114, 9.807, 25.417], [3.117, 3.082, 24.033], [10.116, 3.083, 24.031], [8.363, 8.662, 25.836], [4.869, 3.413, 25.844], [8.692, 9.729, 21.95], [6.622, 7.239, 16.076], [4.968, 4.483, 21.977], [8.682, 3.38, 18.356], [4.862, 0.603, 25.789], [10.116, 8.332, 24.027], [3.116, 8.334, 24.027], [6.571, 4.22, 19.952], [8.365, 7.221, 24.312], [3.236, 5.688, 21.617], [4.924, 9.698, 21.851], [4.865, 7.221, 24.312], [3.117, 4.556, 25.419], [10.183, 3.017, 20.824], [1.366, 5.852, 25.788], [6.451, 10.078, 17.226], [6.681, 5.652, 21.747], [8.57, 0.955, 17.031], [3.86, 0.62, 17.264], [1.724, 3.015, 20.329], [0.91, 9.792, 21.481], [8.367, 3.414, 25.844], [6.624, 9.536, 19.953], [10.113, 5.804, 23.832], [4.755, 1.727, 22.216], [8.366, 1.97, 24.319], [3.279, 1.688, 20.195], [1.365, 3.41, 25.847], [3.108, 0.555, 23.833], [5.483, 1.183, 15.113], [3.116, 5.806, 23.833], [10.111, 0.554, 23.834], [3.182, 0.341, 21.707], [4.865, 8.661, 25.84], [6.613, 0.555, 23.833], [8.181, 2.879, 20.342], [4.985, 7.026, 22.19], [1.363, 0.602, 25.791], [6.617, 5.805, 23.829], [6.618, 3.083, 24.03], [3.114, 9.808, 25.417], [8.781, 8.383, 17.402], [1.95, 9.229, 18.781], [2.372, 8.637, 17.276], [5.247, 6.832, 16.932], [8.248, 1.745, 22.203], [4.964, 8.03, 18.148], [7.983, 3.348, 15.529], [2.72, 4.555, 16.613], [9.381, 6.991, 18.406], [9.047, 8.478, 19.683], [6.252, 2.468, 17.44], [5.06, 0.028, 16.242], [4.465, 9.099, 15.411], [9.964, 3.95, 11.736], [8.978, 0.85, 19.832], [1.035, 0.127, 18.552], [8.039, 5.893, 18.193], [8.268, 4.357, 21.815], [0.128, 6.452, 17.455], [3.794, 7.823, 14.732], [1.16, 3.038, 18.42], [7.885, 2.57, 16.999], [9.873, 6.189, 20.136], [1.951, 2.035, 15.825], [3.35, 7.593, 13.393], [1.486, 3.412, 16.669], [3.934, 6.658, 15.824], [3.35, 4.231, 20.065], [0.91, 8.03, 19.458], [3.385, 6.992, 20.2], [6.646, 5.52, 19.015]]}, "structure_after_r2SCAN": {"cell_angstrom": [10.5, 10.5, 31.0], "elements": "O O O O O O O O O O Si O O Si O Si O Si Si Si O O Si O Si Si O O O O O O O O O Si Si Si Si O O O O Si Si Si Si O O O O O O Si O Si Si Si O Si Si O O O Si O O O O O O O Hf O O Hf O O O Hf Hf O Hf O Hf Hf Hf Hf O Hf O O Hf O O O Hf Hf Hf O O O O O O O O O O O O Hf Hf O Hf Hf O O O Hf O O Hf O O O O O Hf O O O O O O Hf O O Hf O O O O Hf O Tc O Tc O O O O Tc O O Tc O O O O O O O Be O Tc O O O Tc O O O O Be", "tags": "0000001010011001100101110011100000010111111100110101001010111010101111111112112222111122112121221122222111122212112212111111212121221221221122221111111111111111111111111111111", "positions_angstrom": [[5.554, 1.892, 6.13], [6.562, 4.452, 5.621], [10.26, 9.547, 7.567], [0.335, 1.472, 8.686], [4.855, 10.169, 7.494], [3.696, 0.195, 5.153], [7.312, 4.202, 12.018], [0.95, 10.071, 5.24], [1.961, 9.319, 12.4], [6.982, 8.707, 7.595], [5.445, 3.518, 6.424], [6.902, 4.54, 17.095], [4.956, 1.201, 11.045], [2.313, 3.588, 6.057], [0.058, 5.784, 7.832], [3.437, 7.153, 9.443], [2.127, 5.15, 12.286], [0.138, 5.9, 6.218], [1.889, 1.726, 8.289], [3.415, 8.605, 12.298], [4.656, 7.613, 8.399], [1.923, 7.326, 8.835], [0.568, 5.196, 11.704], [8.103, 3.875, 9.607], [2.177, 0.62, 5.614], [10.296, 10.442, 8.895], [8.497, 1.869, 11.354], [2.27, 1.229, 11.724], [10.27, 0.427, 12.104], [8.821, 9.131, 5.536], [3.919, 3.954, 5.966], [5.776, 3.847, 8.014], [0.394, 7.495, 5.868], [2.238, 0.575, 7.222], [6.264, 9.827, 5.354], [5.691, 10.283, 11.271], [7.304, 8.705, 5.982], [3.506, 1.89, 10.905], [0.522, 6.524, 9.162], [10.26, 6.518, 12.256], [8.909, 10.45, 9.704], [6.221, 5.604, 9.953], [3.51, 8.012, 10.802], [3.587, 4.988, 11.481], [7.601, 5.665, 6.064], [6.919, 4.729, 8.818], [8.762, 0.148, 11.353], [4.752, 9.547, 12.388], [7.612, 5.646, 7.686], [3.558, 5.625, 9.984], [9.173, 5.46, 5.617], [9.03, 8.939, 11.819], [2.057, 3.175, 7.605], [10.387, 9.056, 6.024], [0.972, 9.95, 9.994], [5.102, 0.3, 6.01], [6.539, 5.556, 11.538], [5.566, 8.991, 8.36], [0.866, 5.302, 10.134], [1.218, -0.022, 11.532], [8.512, 3.444, 11.161], [7.103, 7.134, 5.527], [5.012, 5.569, 12.195], [1.957, 2.213, 5.191], [9.147, 7.404, 11.407], [1.336, 4.87, 5.707], [5.792, 9.471, 9.874], [7.638, 6.766, 11.736], [3.768, 3.4, 11.365], [9.756, 7.31, 9.861], [3.044, 1.718, 9.384], [7.176, 10.449, 11.85], [6.502, 7.234, 19.744], [7.9, 5.755, 19.344], [10.06, 5.966, 21.532], [2.915, 6.266, 23.633], [3.034, 0.741, 21.413], [3.044, 3.522, 21.04], [9.914, 4.9, 25.108], [11.665, 3.601, 24.737], [6.417, 1.017, 23.636], [6.417, 4.897, 25.105], [11.654, 4.205, 21.146], [7.995, 0.738, 19.658], [9.544, 8.978, 17.888], [11.614, 7.231, 20.712], [8.163, 8.85, 24.735], [8.167, 3.604, 24.736], [2.222, 3.182, 15.018], [6.428, 2.078, 19.934], [8.163, 7.377, 23.343], [4.89, 8.71, 19.225], [2.914, 1.015, 23.637], [2.624, 6.002, 21.498], [2.913, 7.706, 25.158], [9.913, -0.352, 25.112], [8.407, -0.795, 20.99], [11.634, -0.15, 20.969], [11.663, 8.851, 24.736], [4.666, 2.127, 23.351], [11.665, 2.127, 23.349], [9.912, 7.707, 25.155], [6.418, 2.457, 25.162], [10.253, 8.738, 21.267], [7.817, 6.352, 15.234], [6.51, 3.559, 21.3], [10.4, 2.359, 17.704], [6.411, -0.352, 25.108], [11.665, 7.377, 23.346], [4.665, 7.378, 23.346], [8.069, 3.25, 19.206], [9.914, 6.265, 23.63], [4.731, 4.746, 20.937], [6.488, 8.782, 21.173], [6.414, 6.266, 23.631], [4.666, 3.601, 24.738], [11.718, 2.021, 20.106], [2.915, 4.896, 25.106], [7.962, 9.253, 16.517], [8.206, 4.714, 21.044], [10.26, -0.093, 16.393], [5.476, 0.001, 16.719], [3.25, 2.078, 19.572], [2.442, 8.801, 20.854], [9.916, 2.458, 25.162], [8.164, 8.552, 19.274], [11.662, 4.848, 23.15], [6.25, 0.829, 21.555], [9.915, 1.014, 23.637], [4.817, 0.775, 19.512], [2.914, 2.455, 25.165], [4.657, -0.401, 23.151], [6.913, 0.378, 14.433], [4.665, 4.85, 23.151], [11.66, -0.401, 23.152], [4.76, -0.554, 21.047], [6.414, 7.705, 25.159], [8.162, -0.401, 23.151], [9.697, 1.906, 19.634], [6.55, 6.096, 21.519], [2.912, -0.353, 25.11], [8.166, 4.849, 23.148], [8.167, 2.128, 23.348], [4.663, 8.852, 24.736], [9.954, 7.304, 16.722], [3.433, 8.526, 18.173], [3.735, 8.181, 16.565], [6.525, 6.001, 16.233], [9.812, 0.785, 21.533], [6.422, 7.198, 17.488], [10.072, 2.292, 14.826], [4.883, 2.741, 15.615], [10.788, 6.013, 17.709], [10.702, 7.575, 18.913], [8.038, 1.583, 16.558], [6.537, -0.718, 15.624], [5.797, 8.363, 14.901], [9.967, 3.978, 11.766], [10.387, -0.141, 19.198], [2.505, -0.544, 18.31], [9.514, 4.8, 17.534], [9.782, 3.394, 21.096], [1.551, 5.602, 16.726], [4.599, 7.344, 14.477], [2.878, 2.308, 17.634], [9.709, 1.571, 16.28], [11.432, 5.259, 19.449], [3.134, 0.626, 15.328], [3.544, 7.563, 13.512], [3.303, 2.213, 15.86], [5.046, 5.968, 15.309], [4.874, 3.318, 19.402], [2.589, 7.175, 18.762], [4.902, 6.076, 19.56], [8.091, 4.566, 18.278]]}, "run_times": ["melt and quench of 2 cells with the learned potential PET-MAD, 64 runs (175 atoms): 2,237 to 7,540 s each on 4 vCPUs (AMD EPYC, Intel Xeon).", "r²SCAN relaxation, 126 runs (175 atoms): 213 to 1,659 s each on 16 vCPUs (AMD EPYC, Intel Xeon).", "HSE06 single point, 3 runs (175 atoms): 982 to 1,616 s each on 16 vCPUs (AMD EPYC, Intel Xeon)."]}